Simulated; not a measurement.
{"property": "formation energy and charge levels of a defect in a 2D semiconductor or insulator", "host": "monolayer SnSe (puckered)", "formula": "SnSe", "defect": "the atoms of O₂ on a site of Se", "symbol": "O₂_Se", "series": ["Groups on a site of Se, in monolayer SnSe, with what is put in changing", "Monolayers with O₂ on the site of an anion, with the host changing"], "method": "Plane-wave PAW DFT in our DFT code, on a free-standing monolayer that repeats only in its plane, with no symmetry and no vibrations. r²SCAN+rVV10 made 88 rough relaxations in a cell of 48 sites at one k-point, from different sites, remade bonds, random moves and net spins, and from the lowest neutral shapes among 120 relaxations in a learned potential. The search had no starts from the learned potential PET-MAD. In 3,051 other cases its starts gave a neutral form over 0.1 eV (4% of a typical gap) below the other first starts' in 1.0%, and such a form of another defect in 2.4%. That test covered only neutral states. r²SCAN+rVV10 relaxed the lowest few at each charge in the main cell of 100 sites at Γ, and HSE06, which has no dispersion here, relaxed the lowest few of those, and each charge's shape at the next. r²SCAN+rVV10 also tried HSE06's lowest. rev-vdW-DF2 relaxed only r²SCAN+rVV10's lowest, or failing that HSE06's. Each of these three functionals has its own lattice, which is held. Forces were brought under 0.025 eV/Å. The charges from −2 to +2 were tried. The screened hybrid is a single point on HSE06's structure. It is r²SCAN with a share of exact exchange that follows the sheet's calculated screening, from 7% at short range to 100% at long range. Spin–orbit coupling is only in the values that name it, which are single points with any moment along the normal. Each listed charge's lowest state in the main cell was tested by our DFT code's search for lower electronic states. A charged cell is corrected to a lone defect by our own form of the dielectric-slab correction (after Komsa and others, Phys. Rev. X 4, 031044), with r²SCAN+rVV10's static polarisabilities and the far atoms' potentials.", "lab_check_and_known_error": "This kind missed its lab check for levels, sites and ionisation energies, and passed it for the type of doping. The levels were measured by tunnelling in Mo and W dichalcogenides on substrates, while these sheets are free, and are themselves uncertain by 0.1 to 0.35 eV. With spin–orbit shifts added, HSE06's one-electron levels missed 21 measured depths by 0.30 eV on average (14% of the gap, against a mark of 10%), mostly by being shallower, and ordered 87% of clearly different pairs rightly. Its charge transition levels missed 12 by 0.29 eV (15%), the screened hybrid's by 0.27 (14%), and both ordered only 55% rightly. HSE06 had the measured type of doping in 24 of 26 cases, and the site, shape or spin in 10 of 14, some of them measured on thicker crystals, and two hosts' ionisation energies missed by 3% on average. Before doubtful measurements were set aside those were 25 of 29, 10 of 15 and, for three hosts, 6%. No formation energy was checked against a measurement. In r²SCAN+rVV10, and mostly in Mo and W dichalcogenides, a cell about twice as large moved formation energies and levels by 0.02 eV on average (under 1% of the mean energy or gap), though a shallow carrier's can move by 0.2. In that functional VASP repeated 49 formation energies to 0.02 eV on average (0.7% of their mean size), and 99 levels to under 0.01 eV (0.3% of the gap). In 59 cases from across this kind, a search with three times the starts found an HSE06 state that was over 0.1 eV lower (4% of a typical gap) at 10 of 195 charges, by up to 0.85 eV, though at none in a Mo or W dichalcogenide.", "definitions": "A defect counts as named while its guests stay near their sites and no other atom leaves its own by most of a bond. Other defects of the same atoms, such as swaps, weren't searched in full. Charge transition levels are thermodynamic, between the lowest shapes and spins found at each charge, and include the weakly screened energy of charging a sheet in vacuum. Of the band gaps, only the screened hybrid's and G₀W₀'s have that energy too, so a level just beyond another method's edge (a negative depth) can be inside a free sheet's gap. The screened hybrid's depths can be a few tenths of an eV too large, as its gap is mostly wider than G₀W₀'s and lacks spin–orbit coupling. A substrate or a dielectric would narrow the gap, and make donors and acceptors shallower. A carrier spreads over the cell if its mean weight on the outer half of the atoms is over 60% of that on all. A charge that is only such a carrier isn't counted, and a method that doesn't hold a charge has no value for its levels. A defect that is positive at mid-gap acts as a donor, and one that is negative as an acceptor, while a neutral one may still be a deep trap. There two charges are given where a level lies within 0.1 eV, and a neutral defect's spread carrier counts as given up. The screening length is 2π times the in-plane polarisability. One-electron levels are Kohn–Sham eigenvalues above that method's valence band, aligned by the far atoms with no charge correction. They're among the ten bands on either side of the last filled one, less those that spread over the cell. Without spin or spin–orbit coupling each holds two electrons. HSE06's solid reservoirs have r²SCAN+rVV10's cells, which are scaled to its own minimum unless they hold layers, chains or molecules. In a limit that is rich in one of the host's elements, the monolayer sets the other's, and no further compound is considered. A method in which the monolayer is unstable against its elements has no such limits. Heights count from the bent sheet, and nearest atoms are in Å from the defect's middle, with z along the normal. Moments are Hirshfeld's. A small v is a vacancy.", "notes": ["O₂_Se(+2) fits the model of its charge poorly, so its correction is less sure.", "O₂_Se(-2) fits the model of its charge poorly, so its correction is less sure.", "At the charge +2 the atoms ended as another defect than HSE06's, or didn't settle, in rev-vdW-DF2, so those values are left out.", "At the charge +1, HSE06 didn't hold a further hole at the defect.", "At the charge 0 the atoms ended as another defect than HSE06's, or didn't settle, in rev-vdW-DF2, so those values are left out.", "In the screened hybrid the charge +2 is stable over less than 0.15 eV, which is within the method's error."], "host_values": {"lattice_constants_Å": {"HSE06": [4.196, 4.51], "r²SCAN+rVV10": [4.168, 4.492], "rev-vdW-DF2": [4.267, 4.393]}, "bonds_in_HSE06_Å": {"Sn–Se": [2.69, 2.82]}, "band_gap_eV": {"HSE06": 1.6, "screened hybrid": 2.19, "r²SCAN+rVV10": 1.39, "rev-vdW-DF2": 1.01, "r²SCAN+rVV10 with spin–orbit coupling": 1.3, "G₀W₀ from r²SCAN, on HSE06's structure": 2.22}, "valence_band_from_the_vacuum_eV": {"HSE06": -4.77, "screened hybrid": -5.08, "r²SCAN+rVV10": -4.65, "rev-vdW-DF2": -4.53, "r²SCAN+rVV10 with spin–orbit coupling": -4.64}, "static_screening_length_in_r²SCAN+rVV10_Å": 116.7, "carriers_trapped_by_the_perfect_sheet": {"about": "In the same cells and methods, the sheet with no defect was searched for a pair of holes or of electrons that traps itself, from joined atoms and broken bonds, and in HSE06 for a single carrier, from a few distortions. A positive depth means that they are lower trapped than in the band, and a negative one that the state is metastable. No barrier to trapping was calculated, and none of this was checked against a measurement.", "states": [{"carriers": "two electrons", "structure_in_HSE06": "Of the host's atoms, these have drawn together: Se–Sn from 3.37 to 2.87 Å, Se–Sn from 3.37 to 2.95 Å and Sn–Sn from 4.20 to 3.13 Å. Of the host's atoms, these have drawn apart: Se–Sn from 2.82 to 3.43 Å (×2). The sheet bends by 0.4 Å across the cell.", "transition": "(0/-2)", "below_the_conduction_band_eV": {"HSE06": -0.22, "screened hybrid": 0.1, "r²SCAN+rVV10": -0.31}}]}, "formation_energy_eV_per_formula_unit": {"HSE06": -0.79, "r²SCAN+rVV10": -0.65, "rev-vdW-DF2": -0.69}}, "formation_energy_when_neutral_eV": {"from O₂ gas and solid Se (P3_121)": {"HSE06": -2.39, "r²SCAN+rVV10": -3.04}, "on the two limits": "They are lower bounds, since a guest's own compounds with the host's elements may form first, which can raise them by several eV.", "Sn-rich, with O from O₂ gas": {"HSE06": -3.17, "r²SCAN+rVV10": -3.69}, "Se-rich, with O from O₂ gas": {"HSE06": -2.39, "r²SCAN+rVV10": -3.04}}, "charge_with_the_Fermi_level_at_mid_gap": {"HSE06": "0 or -2", "screened hybrid": "0 or -2", "r²SCAN+rVV10": "0 or -2"}, "charges_stable_within_the_gap": {"HSE06": [0, -2], "screened hybrid": [2, 0, -2]}, "charge_transition_levels": [{"transition": "(+2/0)", "caution": "Some of these results are doubtful; see the notes after them.", "from_the_vacuum_eV": {"HSE06": -4.93, "screened hybrid": -5.03}, "above_the_valence_band_eV": {"HSE06": -0.16, "screened hybrid": 0.06}, "below_the_conduction_band_eV": {"HSE06": 1.76, "screened hybrid": 2.13}, "notes_on_the_results": {"caution": ["In the screened hybrid the two carriers come together (negative U), as no stable state was found at the charge +1."]}}, {"transition": "(0/-1)", "from_the_vacuum_eV": {"HSE06": -3.77, "screened hybrid": -3.91, "r²SCAN+rVV10": -3.9, "r²SCAN+rVV10 with spin–orbit coupling": -3.91}, "above_the_valence_band_eV": {"HSE06": 1.01, "screened hybrid": 1.17, "r²SCAN+rVV10": 0.75, "r²SCAN+rVV10 with spin–orbit coupling": 0.74}, "below_the_conduction_band_eV": {"HSE06": 0.59, "screened hybrid": 1.02, "r²SCAN+rVV10": 0.64, "r²SCAN+rVV10 with spin–orbit coupling": 0.56}, "notes_on_the_results": {"caution": ["In HSE06 the charge -1 is never the lowest (negative U)."]}}, {"transition": "(-1/-2)", "caution": "Some of these results are doubtful; see the notes after them.", "from_the_vacuum_eV": {"HSE06": -4.15, "screened hybrid": -4.2, "r²SCAN+rVV10": -4.08, "rev-vdW-DF2": -4.0, "r²SCAN+rVV10 with spin–orbit coupling": -4.09}, "above_the_valence_band_eV": {"HSE06": 0.62, "screened hybrid": 0.88, "r²SCAN+rVV10": 0.57, "rev-vdW-DF2": 0.53, "r²SCAN+rVV10 with spin–orbit coupling": 0.56}, "below_the_conduction_band_eV": {"HSE06": 0.98, "screened hybrid": 1.31, "r²SCAN+rVV10": 0.82, "rev-vdW-DF2": 0.48, "r²SCAN+rVV10 with spin–orbit coupling": 0.74}, "notes_on_the_results": {"caution": ["In rev-vdW-DF2 a carrier spreads over the cell, unlike in HSE06. In HSE06 the charge -1 is never the lowest (negative U)."]}}, {"transition": "(0/-2)", "from_the_vacuum_eV": {"HSE06": -3.96, "screened hybrid": -4.06, "r²SCAN+rVV10": -3.99, "r²SCAN+rVV10 with spin–orbit coupling": -4.0}, "above_the_valence_band_eV": {"HSE06": 0.81, "screened hybrid": 1.02, "r²SCAN+rVV10": 0.66, "r²SCAN+rVV10 with spin–orbit coupling": 0.65}, "below_the_conduction_band_eV": {"HSE06": 0.79, "screened hybrid": 1.17, "r²SCAN+rVV10": 0.73, "r²SCAN+rVV10 with spin–orbit coupling": 0.65}}], "agreement_of_the_methods": "HSE06 and r²SCAN+rVV10 agree on the sign of the formation energy from the elements, and span 0.65 eV, or 21% of the largest. HSE06, screened hybrid and r²SCAN+rVV10 agree on its charge at mid-gap, though a level lies close to there. From the vacuum, the 2 functionals' (+2/0) levels span 0.10 eV, or 6% of HSE06's gap. From the vacuum, the 3 functionals' (0/-1) levels span 0.14 eV, or 9% of HSE06's gap. From the vacuum, the 4 functionals' (-1/-2) levels span 0.20 eV, or 13% of HSE06's gap. From the vacuum, the 3 functionals' (0/-2) levels span 0.10 eV, or 6% of HSE06's gap.", "states": [{"charge": 2, "method": "HSE06", "net_spin_μB": 0, "structure": "One Sn lies 1.05 Å beyond the sheet's outer plane of atoms, bridging two atoms, with 2 O at 2.00 and 2.20 Å and 1 Se at 2.89 Å. One Se lies 0.81 Å outwards and 0.83 Å sideways from a site of Se, with 2 Sn at 2.52 and 2.78 Å. From it, that site's other neighbours are 1 Sn at 4.03 Å. One O lies 0.25 Å inwards and 0.46 Å sideways from a site of Se, with 3 Sn at 2.01, 2.20 and 2.23 Å. One O lies 0.99 Å beyond the sheet's outer plane of atoms, bridging two atoms, with 2 Sn at 1.92 and 2.00 Å. A site of Sn is empty. Around a taken site of Se, Sn–Sn has closed from 4.20 to 3.53 Å. Of the host's atoms, these have drawn together: Se–Sn from 3.37 to 2.89 Å and Se–Sn from 3.37 to 2.96 Å.", "Bader_charges_e": ["Sn +1.32", "Se -0.75", "O -1.32", "O -1.27"], "one_electron_levels_in_the_gap_eV": {"HSE06": ["1.17: empty, 52% on Se, 46% on Sn"]}, "charge_correction_eV": 1.69, "nearest_atoms": ["Sn 0.23 -0.22 2.48", "Se 0.18 1.16 -2.05", "O -1.40 -0.07 1.01", "O 0.20 -2.22 2.40", "Sn 0.63 -3.52 1.05", "Sn -1.34 -0.52 -0.95", "Sn -3.05 1.33 1.51", "Se 2.80 -0.41 1.19", "Sn -1.34 3.46 -1.69", "Sn 3.09 3.87 -1.36", "Sn 2.87 -0.65 -1.46", "Sn -3.42 -2.96 1.41", "Se -1.22 3.87 1.00", "Se 2.87 3.98 1.28", "Se -3.36 1.63 -1.17", "Se -1.40 -5.08 1.13", "Se -3.13 -2.36 -1.29", "Se 0.59 -2.46 -1.28", "Se 2.75 -4.90 1.30", "Se -5.39 -0.48 1.24", "Sn 4.87 1.45 1.50"], "next_states_found": [{"higher_by_eV": {"HSE06": 0.19}, "net_spin_μB": 0, "structure": "One Sn lies 0.50 Å beyond the sheet's outer plane of atoms, bridging two atoms, with 2 O at 2.09 and 2.12 Å, 1 Se at 2.88 Å and 1 Sn at 3.24 Å. One O lies 0.24 Å inwards and 0.78 Å sideways from a site of Se, with 3 Sn at 2.09 (×2) and 2.16 Å. One O lies 0.94 Å from the sheet's middle plane, bridging two atoms, with 3 Sn at 1.97, 2.12 and 2.29 Å. A site of Sn is empty, and around it Se–Se is 3.70 Å, against 3.95 Å in the perfect sheet. Those two sites are 2.82 Å apart. Of the host's atoms, these have drawn together: Se–Sn from 3.37 to 2.61 Å, Se–Sn from 3.37 to 2.74 Å and Se–Sn from 3.37 to 2.93 Å. Of the host's atoms, these have drawn apart: Se–Sn from 2.82 to 3.36 Å and Se–Sn from 2.82 to 3.45 Å. The sheet bends by 0.6 Å across the cell."}]}, {"charge": 0, "method": "HSE06", "net_spin_μB": 0, "structure": "One Sn lies 0.46 Å beyond the sheet's outer plane of atoms, bridging two atoms, with 2 O at 2.03 and 2.18 Å and 1 Se at 3.04 Å. One O lies 0.63 Å inwards and 0.39 Å sideways from a site of Se, with 3 Sn at 2.09, 2.16 and 2.18 Å. One O lies 0.79 Å beyond the sheet's outer plane of atoms, bridging two atoms, with 2 Sn at 1.92 and 2.03 Å. A site of Sn is empty, and around it Se–Se is 3.76 Å, against 3.95 Å in the perfect sheet. Around a taken site of Se, Sn–Sn has closed from 4.20 to 3.64 Å. Those two sites are 2.82 Å apart. The sheet bends by 0.2 Å across the cell.", "Bader_charges_e": ["Sn +1.28", "O -1.34", "O -1.26"], "one_electron_levels_in_the_gap_eV": {"HSE06": [], "r²SCAN+rVV10 with spin–orbit coupling": []}, "nearest_atoms": ["Sn 0.24 0.25 1.79", "O -1.48 -0.06 0.48", "O 0.32 -1.76 2.09", "Sn 0.76 -3.21 0.91", "Sn -1.31 -0.42 -1.57", "Sn -2.99 1.34 1.14", "Se 0.90 1.78 -0.97", "Se 3.14 -0.40 1.13", "Sn -3.33 -2.76 1.28", "Se 3.02 4.16 1.27", "Se -1.19 4.16 1.16", "Se -3.28 2.00 -1.46", "Se -1.23 -4.82 1.12", "Se -3.27 -2.53 -1.39", "Se 0.85 -2.41 -1.49", "Se -5.33 -0.33 1.04", "Se 2.87 -4.61 1.31", "Sn 2.88 3.66 -1.38", "Sn -1.02 3.70 -1.50", "Sn 5.07 1.57 1.40"], "next_states_found": [{"higher_by_eV": {"HSE06": 0.19}, "net_spin_μB": 0, "structure": "One Sn lies 0.35 Å outwards and 1.28 Å sideways from a site of Sn, with 2 O at 2.13 Å, 1 Se at 2.87 Å and 1 Sn at 3.23 Å. From it, that site's other neighbours are 1 Se at 3.17 Å. One O lies 0.31 Å inwards and 0.89 Å sideways from a site of Se, with 3 Sn at 2.08 and 2.13 (×2) Å. One O lies 0.90 Å from the sheet's middle plane, bridging two atoms, with 3 Sn at 1.97, 2.14 and 2.29 Å. Those two sites are 2.82 Å apart. Of the host's atoms, these have drawn together: Se–Sn from 3.37 to 2.88 Å. Of the host's atoms, these have drawn apart: Se–Sn from 2.82 to 3.47 Å. The sheet bends by 0.4 Å across the cell."}]}, {"charge": -1, "method": "HSE06", "net_spin_μB": 1, "structure": "One Sn lies 0.22 Å outwards and 1.25 Å sideways from a site of Sn, with 2 O at 2.12 Å, 1 Se at 2.85 Å and 1 Sn at 3.19 Å. From it, that site's other neighbours are 1 Se at 3.29 Å. One O lies 0.44 Å inwards and 1.05 Å sideways from a site of Se, with 3 Sn at 2.06, 2.12 and 2.14 Å. One O lies 0.74 Å from the sheet's middle plane, in a hollow, with 3 Sn at 2.05, 2.12 and 2.15 Å. Those two sites are 2.82 Å apart. Of the host's atoms, these have drawn together: Se–Sn from 3.37 to 2.96 Å. Of the host's atoms, these have drawn apart: Se–Sn from 2.82 to 3.55 Å. The sheet bends by 0.3 Å across the cell.", "largest_moments_μB": ["Sn 0.27", "Se 0.16", "Se 0.10", "O 0.06"], "Bader_charges_e": ["Sn +1.21", "O -1.34", "O -1.32"], "one_electron_levels_in_the_gap_eV": {"HSE06": ["0.68: down, empty, 49% on Se, 45% on Sn, 6% on O"], "r²SCAN+rVV10 with spin–orbit coupling": ["0.39: empty"]}, "charge_correction_eV": 0.44, "nearest_atoms": ["Sn -0.35 0.24 1.65", "O 1.59 0.17 0.80", "O -0.11 -1.61 0.65", "Sn -1.26 -3.31 0.74", "Sn 3.16 1.40 1.30", "Sn 1.05 -0.86 -1.00", "Se -1.05 1.46 -0.82", "Se 3.23 1.78 -1.38", "Se -3.31 -1.07 1.09", "Se -1.42 -3.26 -1.86", "Se -3.21 3.82 1.41", "Sn 3.07 -3.28 1.46", "Se 1.02 3.87 1.30", "Se 0.87 -5.06 1.10", "Se 5.22 -0.65 1.20", "Sn -3.07 3.31 -1.22", "Se 3.11 -2.88 -1.16", "Sn 0.92 3.38 -1.36", "Sn -3.35 -1.20 -1.60", "Sn -5.23 0.98 1.40"], "next_states_found": [{"higher_by_eV": {"HSE06": 0.05}, "net_spin_μB": 1, "structure": "One Sn lies 0.25 Å outwards and 1.19 Å sideways from a site of Sn, with 2 O at 2.10 Å, 1 Se at 2.86 Å and 1 Sn at 3.17 Å. From it, that site's other neighbours are 1 Se at 3.41 Å. One O lies 0.40 Å inwards and 1.13 Å sideways from a site of Se, with 3 Sn at 2.05, 2.11 and 2.14 Å. One O lies 0.44 Å inwards and 1.36 Å sideways from a site of Se, with 3 Sn at 2.08, 2.10 and 2.12 Å. Those two sites are 2.82 Å apart. Of the host's atoms, these have drawn together: Se–Sn from 3.37 to 2.83 Å and Se–Sn from 3.37 to 2.89 Å. Of the host's atoms, these have drawn apart: Se–Sn from 2.82 to 3.48 Å. The sheet bends by 0.3 Å across the cell."}, {"higher_by_eV": {"HSE06": 0.07}, "net_spin_μB": 1, "structure": "One O lies 0.65 Å inwards and 0.91 Å sideways from a site of Se, with 3 Sn at 2.09 (×2) and 2.14 Å. One O lies 0.19 Å from the sheet's middle plane, in a hollow, with 3 Sn at 2.17 (×2) and 2.18 Å. Around a taken site of Se, Sn–Sn has closed from 4.20 to 3.25 Å and Sn–Sn has closed from 4.20 to 3.65 Å. Of the host's atoms, these have drawn together: Se–Sn from 3.37 to 2.71 Å and Se–Sn from 3.37 to 2.89 Å. Of the host's atoms, these have drawn apart: Se–Sn from 2.82 to 3.30 Å, Se–Sn from 2.82 to 3.54 Å and Se–Sn from 2.82 to 3.92 Å. The sheet bends by 0.2 Å across the cell."}]}, {"charge": -2, "method": "HSE06", "net_spin_μB": 0, "structure": "One Sn lies 0.19 Å outwards and 1.19 Å sideways from a site of Sn, with 2 O at 2.10 Å, 1 Se at 2.84 Å and 1 Sn at 3.17 Å. From it, that site's other neighbours are 1 Se at 3.40 Å. One O lies 0.46 Å inwards and 1.11 Å sideways from a site of Se, with 3 Sn at 2.05, 2.11 and 2.14 Å. One O lies 0.51 Å inwards and 1.39 Å sideways from a site of Se, with 3 Sn at 2.07, 2.10 and 2.12 Å. Those two sites are 2.82 Å apart. Of the host's atoms, these have drawn together: Se–Sn from 3.37 to 2.80 Å, Se–Sn from 3.37 to 2.88 Å and Se–Sn from 3.37 to 2.96 Å. Of the host's atoms, these have drawn apart: Se–Sn from 2.82 to 3.52 Å. The sheet bends by 0.2 Å across the cell.", "Bader_charges_e": ["Sn +1.20", "O -1.34", "O -1.34"], "one_electron_levels_in_the_gap_eV": {"HSE06": [], "r²SCAN+rVV10 with spin–orbit coupling": []}, "charge_correction_eV": 1.73, "nearest_atoms": ["Sn -0.71 0.66 1.77", "O 1.22 0.56 0.91", "O -0.50 -1.21 0.84", "Sn 2.81 1.76 1.37", "Sn -1.57 -2.93 1.31", "Sn 0.64 -0.56 -0.83", "Se -1.44 1.79 -0.73", "Se -1.82 -3.02 -1.39", "Se 2.84 2.09 -1.32", "Se -3.80 -0.68 1.34", "Se -3.60 4.18 1.47", "Se 0.63 4.21 1.34", "Sn 2.76 -3.05 1.61", "Se 4.86 -0.27 1.28", "Se 2.74 -2.55 -0.99", "Se 0.67 -4.85 1.26", "Sn -3.47 3.62 -1.14", "Sn -3.69 -0.92 -1.32", "Sn 0.53 3.69 -1.30", "Sn -5.66 1.32 1.54"], "next_states_found": [{"higher_by_eV": {"HSE06": 0.07}, "net_spin_μB": 0, "structure": "One O lies 0.62 Å inwards and 0.93 Å sideways from a site of Se, with 3 Sn at 2.09, 2.11 and 2.14 Å. One O lies 0.09 Å from the sheet's middle plane, in a hollow, with 3 Sn at 2.13 and 2.17 (×2) Å. Around a taken site of Se, Sn–Sn has closed from 4.20 to 3.25 Å and Sn–Sn has closed from 4.20 to 3.65 Å. Of the host's atoms, these have drawn together: Se–Sn from 3.37 to 2.83 Å and Se–Sn from 3.37 to 2.89 Å. Of the host's atoms, these have drawn apart: Se–Sn from 2.82 to 3.34 Å, Se–Sn from 2.82 to 3.58 Å and Se–Sn from 2.82 to 3.65 Å. The sheet bends by 0.2 Å across the cell."}]}], "lowest_neutral_shapes_of_the_search": [{"method": "r²SCAN+rVV10, roughly, in the small cell", "above_the_lowest_eV": 0.0, "net_spin_μB": 0, "structure": "One Sn lies 0.49 Å beyond the sheet's outer plane of atoms, bridging two atoms, with 2 O at 2.04 and 2.19 Å and 1 Se at 2.99 Å. One O lies 0.60 Å inwards and 0.37 Å sideways from a site of Se, with 3 Sn at 2.10, 2.16 and 2.19 Å. One O lies 0.82 Å beyond the sheet's outer plane of atoms, bridging two atoms, with 2 Sn at 1.93 and 2.04 Å. A site of Sn is empty, and around it Se–Se is 3.69 Å, against 3.90 Å in the perfect sheet. Around a taken site of Se, Sn–Sn has closed from 4.23 to 3.65 Å. Those two sites are 2.81 Å apart."}, {"method": "r²SCAN+rVV10, roughly, in the small cell", "above_the_lowest_eV": 0.21, "net_spin_μB": 0, "structure": "One Sn lies 0.35 Å outwards and 1.35 Å sideways from a site of Sn, with 2 O at 2.13 Å, 1 Se at 2.85 Å and 1 Sn at 3.27 Å. From it, that site's other neighbours are 1 Se at 3.16 Å. One O lies 0.33 Å inwards and 0.89 Å sideways from a site of Se, with 3 Sn at 2.07 and 2.13 (×2) Å. One O lies 0.88 Å from the sheet's middle plane, bridging two atoms, with 3 Sn at 1.97, 2.13 and 2.30 Å. Those two sites are 2.82 Å apart. Of the host's atoms, these have drawn together: Se–Sn from 3.36 to 2.91 Å. Of the host's atoms, these have drawn apart: Se–Sn from 2.81 to 3.42 Å. The sheet bends by 0.3 Å across the cell."}, {"method": "r²SCAN+rVV10, roughly, in the small cell", "above_the_lowest_eV": 0.22, "net_spin_μB": 0, "structure": "One Se lies 0.45 Å outwards and 1.00 Å sideways from a site of Se, with 3 Sn at 2.54, 2.81 and 2.89 Å. From it, that site's other neighbours are 1 Sn at 4.09 Å. One O lies 0.67 Å inwards and 0.79 Å sideways from a site of Se, with 3 Sn at 2.11 (×2) and 2.14 Å. One O lies 0.36 Å from the sheet's middle plane, in a hollow, with 3 Sn at 2.19 (×2) and 2.20 Å. Around a taken site of Se, Sn–Sn has closed from 4.23 to 3.25 Å and Sn–Sn has closed from 4.17 to 3.60 Å. Around a taken site of Se, Sn–Sn has closed from 4.23 to 3.60 Å. Those two sites are 3.90 Å apart. Of the host's atoms, these have drawn together: Se–Sn from 3.36 to 2.83 Å, Se–Sn from 3.36 to 2.89 Å and Se–Sn from 3.36 to 2.97 Å. Of the host's atoms, these have drawn apart: Se–Sn from 2.81 to 3.28 Å and Se–Sn from 2.81 to 3.32 Å. The sheet bends by 0.2 Å across the cell."}, {"method": "r²SCAN+rVV10, roughly, in the small cell", "above_the_lowest_eV": 2.34, "net_spin_μB": 0, "structure": "One O lies 0.81 Å inwards and 0.37 Å sideways from a site of Se, with 1 O at 1.48 Å and 2 Sn at 2.18 and 2.24 Å. From it, that site's other neighbours are 1 Sn at 3.02 Å. One O lies 0.11 Å outwards and 0.77 Å sideways from a site of Se, with 1 O at 1.48 Å and 1 Sn at 2.20 Å."}], "run_times": ["r²SCAN+rVV10 single point in our DFT code (48 atoms): 23 s on 4 vCPUs (AMD EPYC).", "r²SCAN+rVV10 rough relaxations of the search, up to eight in turn, in our DFT code, 15 runs (49 atoms): 99 to 1,391 s each on 4 vCPUs (AMD EPYC 9755).", "relaxations with a learned potential, and not DFT (49 atoms): 3 s on one shared H100.", "r²SCAN+rVV10 single point in our DFT code, 5 runs (100 to 101 atoms): 50 to 233 s each on 16 vCPUs (AMD EPYC, AMD EPYC 9755, Intel Xeon 6975P-C).", "r²SCAN+rVV10 relaxation in our DFT code, 16 runs (101 atoms): 233 to 998 s each on 16 vCPUs (AMD EPYC 9755, Intel Xeon 6975P-C, Intel Xeon Platinum 8488C).", "HSE06 single point in our DFT code (100 atoms): 19 s on one H200.", "HSE06 relaxation in our DFT code, 16 runs (101 atoms): 18 to 50 s each on one H100.", "HSE06 search for a lower electronic state in our DFT code, 6 runs (101 atoms): 48 to 71 s each on one H100.", "screened hybrid single point in our DFT code (100 atoms): 42 s on one H200.", "screened hybrid single point with a search for a lower electronic state in our DFT code, 4 runs (101 atoms): 63 to 153 s each on one H100.", "rev-vdW-DF2 single point in our DFT code (100 atoms): 72 s on 16 vCPUs (Intel Xeon).", "rev-vdW-DF2 relaxation with a search for a lower electronic state in our DFT code, 4 runs (101 atoms): 196 to 705 s each on 16 vCPUs (AMD EPYC 9755, Intel Xeon 6975P-C).", "r²SCAN+rVV10 search for a lower electronic state in our DFT code, 5 runs (101 atoms): 393 to 594 s each on 16 vCPUs (AMD EPYC 9755, Intel Xeon 6975P-C).", "r²SCAN+rVV10 spin–orbit single point in our DFT code (100 atoms): 14 s on one H200.", "r²SCAN+rVV10 spin–orbit single point with a search for a lower electronic state in our DFT code, 3 runs (101 atoms): 17 to 56 s each on one H100."]}